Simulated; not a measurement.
{"formula": "CuCdPu2O8", "space_group": "Cmmm", "property": "refractive index and optical absorption", "method": {"name": "r²SCAN by independent particles, moved to HSE06's gap, without excitons, local fields, phonons or spin–orbit coupling", "program": "dft", "known_error": "We have no test on magnets, and in our tests on 54 other crystals with direct gaps over 1.2 eV, it missed the refractive index measured below the gap by 3% on average."}, "notes": ["Spin–orbit coupling, which is left out, splits a partly filled f shell, and may change the gap and this spectrum markedly.", "HSE06 can hold up moments and open a false gap in a compound of more than divalent copper that is really a metal.", "The onsets share the error of HSE06's gap. We have no test on such magnets, and in our tests on four magnetic dioxides of actinides HSE06 missed the measured gap by 0.3 eV on average.", "Coordinates of k are in the reciprocal axes of the conventional cell.", "The remaining notes are on the crystal's structure and ground state.", "A partly filled 5f shell has several states in r²SCAN, and a calculation can end in one that is up to 0.1 eV per atom above the lowest, with another gap and another ranking of the magnetic orders.", "r²SCAN puts the filled 5f levels of plutonium too high and the empty ones too low, so the real gap may be much wider than r²SCAN's, as it was by 1.5 to 2 eV in our tests of three dioxides.", "r²SCAN can choose the wrong magnetic order, or give one to a crystal that really has none."], "caution": "Some of these results are doubtful; see the notes after them.", "structure": {"cell": {"a": 6.65, "b": 6.637, "c": 7.027}, "sites": [["Cu", "2a", 0, 0, 0], ["Cd", "2d", 0, 0, 0.5], ["Pu", "4l", 0, 0.5, 0.2447], ["O", "4i", 0, 0.2939, 0], ["O", "4j", 0, 0.3153, 0.5], ["O", "8o", 0.2169, 0, 0.2365]], "relaxed_in": "r²SCAN", "starting_structure": "a calculated one from the Alexandria database"}, "values": {"refractive_index_at_long_wavelengths": 2.57, "electronic_permittivity": 6.6, "refractive_index_at_589_nm": 3.0, "refractive_index_at_589_nm_by_polarisation": {"along a": 2.79, "along b": 2.41, "along c": 3.67}, "birefringence_at_long_wavelengths": 0.669, "birefringence_at_589_nm": 1.263, "abbe_number": null, "onset_of_direct_absorption_at_1_per_μm_eV": 2.29, "onset_above_band_gap_eV": 0.08, "onset_of_direct_absorption_at_10_per_μm_eV": 2.58, "direct_absorption_at_589_nm_per_μm": 0, "efficiency_of_an_ideal_solar_cell_0.5_μm_thick_by_direct_absorption_percent": 15.9}, "ground_state": {"method": "r²SCAN", "program": "dft", "energy_above_hull_meV_per_atom": 78, "magnetic_order": "ferrimagnetic", "kind_of_order_is_decided_in_this_method": false}, "notes_on_the_results": {"notes": ["Every transition is moved up by 1.93 eV, which makes the least direct gap 2.29 eV, as in HSE06. The band gap in HSE06 is 2.21 eV, and without phonons nothing is absorbed between the two.", "The transition across r²SCAN's least direct gap, at a point near k = (1, 0, 0.25), is weak: its Kane energy 2|p|²/m is 0.04 eV, as a mean over polarisations (0.00 along a, 0.00 along b and 0.11 along c). No transition at that point up to 3.0 eV higher has a mean Kane energy of 1 eV.", "The polarisations' onsets lie close together: their spread, from where one reaches 1 per μm to where all do, is 0.06 eV.", "Up to 9 eV, the mean ε₂, smoothed by 0.1 eV, has peaks of 11 at 2.8 eV and 5.1 at 6.9 eV.", "The mean index rises by 0.7492 from 656 to 486 nm, for an Abbe number of 2.7, which doesn't count, since the crystal absorbs at or near those wavelengths.", "Sunlight (AM1.5G) offers 10.4 mA/cm² above the band gap of 2.21 eV, of which a film 500 nm thick on a mirror, with no reflection at its front, absorbs 9.1 by direct transitions. With only the radiative loss of a perfect absorber with that gap, a film's efficiency would be 15.9%. That is as uncertain as the absorption near the edge.", "The shift exceeds the gap that it corrects, so the strength of the absorption near the edge is uncertain. Where that absorption is strong, the index is uncertain too, even at long wavelengths. In a magnet one shift for all transitions is crude, and those within an ion's own shell, which colour many such crystals, are missing. Its magnetic order, with its orbitals, has less symmetry than the given structure, and so adds to any difference between polarisations. Domains, or warmth, would average that part out. With Pu, spin–orbit coupling could lower the edge by anything from almost nothing to about 1.2 eV, and no value from this spectrum is corrected for that. If p, d or f levels of Pu form a band edge, spin–orbit coupling mixes them, which can brighten a weak or forbidden transition, though not one that parity forbids. r²SCAN misplaces the f levels of Pu, so the transitions from or to them are unreliable.", "The order of its spins splits polarisations that the given structure makes alike, so the spread of the onsets is unsure, and the birefringence may owe something to that order.", "The remaining notes are on the crystal's structure and ground state.", "The ground state's moments on plutonium are the spins alone, without the orbital moments that spin–orbit coupling brings. The real moments on plutonium, and their order, may be quite different, or they may vanish.", "The magnetic order is undecided, since the lowest states are too close to rank with confidence.", "The gap depends on the order: in r²SCAN and on the same k-points, another state, with opposed spins and no net moment, has a gap that is 0.32 eV wider.", "A distortion to a lower symmetry strains the crystal by up to 0.6% and shifts atoms by up to 0.08 Å, which is averaged out in the structure that is given."]}, "run_times": {"this_property": ["HSE06 single point with band energies, 2 runs (12 atoms, 60 k-points, bands at 8 k-points, spin-polarised): 2.3 to 7.4 min each on 16 vCPUs.", "PBEsol+U single point, 6 runs (12 atoms, 18 k-points, spin-polarised): 19 to 41 s each on 4 vCPUs (Intel Xeon), summing to 2.9 min.", "PBEsol+U search for the lowest filling of the orbitals (12 atoms, 18 k-points, spin-polarised, light settings): 2.6 min on 4 vCPUs (Intel Xeon).", "r²SCAN single point with independent-particle optics, 2 runs (12 atoms, 240 k-points, spin-polarised): 95 s (1 k-point for the optics, 39 empty bands) and 6.8 min (59 empty bands, k·p interpolation between the k-points) on 16 vCPUs (Intel Xeon).", "Together these used 5.2 vCPU-hours."]}}